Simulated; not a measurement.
{"formula": "Ag4GeTe3", "space_group": "Cc", "property": "band gap under pressure", "method": {"name": "r²SCAN+rVV10, from cells of slightly less and more volume with the shape and atoms relaxed, at 0 K", "program": "dft", "known_error": "In our tests of r²SCAN on nine mostly stiff crystals without moments, the gap's dE/d ln V was on average 1.0 eV from the measured one and its dE/dP 7 meV per GPa, though a soft crystal's error per GPa can be many times that."}, "notes": ["The slopes leave out spin–orbit coupling, which can change them.", "The remaining notes are on the crystal's structure and ground state.", "r²SCAN+rVV10 puts Cu's and Ag's filled d levels too high, so such a compound's gap is typically 0.6 to 1.1 eV too narrow, and can close."], "caution": "Some of these results are doubtful; see the notes after them.", "structure": {"cell": {"a": 12.791, "b": 7.196, "c": 8.959, "beta": 93.87}, "sites": [["Ag", "4a", 0, 0.1418, 0], ["Ag", "4a", -0.0002, 0.3263, 0.4339], ["Ag", "4a", 0.1186, 0.3488, 0.7925], ["Ag", "4a", 0.4102, 0.3475, 0.185], ["Ge", "4a", 0.2928, 0.2224, 0.4014], ["Te", "4a", 0.1002, 0.0463, 0.284], ["Te", "4a", 0.2215, 0.5061, 0.5564], ["Te", "4a", 0.3996, 0.0512, 0.6273]], "relaxed_in": "r²SCAN+rVV10", "starting_structure": "a calculated one from the Alexandria database"}, "values": {"gap_slope_with_pressure_meV_per_GPa": -50.0, "gap_slope_with_log_volume_eV": 1.95, "least_direct_gap_slope_with_log_volume_eV": 0.64, "hydrostatic_bulk_modulus_GPa": 39.1}, "ground_state": {"method": "r²SCAN+rVV10", "program": "dft", "energy_above_hull_meV_per_atom": 88, "band_gap_eV": 0.31, "band_gap_with_spin_orbit_eV": 0.26, "magnetic_order": "none"}, "notes_on_the_results": {"notes": ["With 1% less and more volume (steps of 0.01 in ln V), and the shape and atoms relaxed, the pressure changes by +0.40 and −0.38 GPa, which is a bulk modulus of 39.1 GPa. Each 1% of volume changes a by 0.28%, b by 0.42% and c by 0.32%, and the angles too.", "The r²SCAN+rVV10 gap changes by −20 meV when squeezed and by +19 meV when stretched, so dE/d ln V is 1.95 eV and dE/dP is −50.0 meV per GPa.", "The least direct gap changes by −6 meV when squeezed and by +7 meV when stretched, so its dE/d ln V is 0.64 eV and its dE/dP is −16.4 meV per GPa.", "A slope of under 1 eV in the volume is within the method's error, so even its sign is unsure.", "The remaining notes are on the crystal's structure and ground state.", "The ground state's band edges weren't searched for again with spin–orbit coupling, so its gap with that may be too wide."]}, "run_times": {"this_property": ["r²SCAN+rVV10 relaxation in a fixed cell, 9 runs (16 atoms, 120 k-points): from 28 s (1 step) to 3.0 min (7 steps) on 16 vCPUs (Intel Xeon), summing to 15 min.", "r²SCAN+rVV10 single point with band energies, 3 runs (16 atoms, 64 k-points, bands at 33 k-points): 20 to 24 s each on 16 vCPUs (Intel Xeon), summing to 64 s.", "Together these used 4.3 vCPU-hours."]}}